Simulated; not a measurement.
{"formula": "ZnPSeS2", "space_group": "C2/m", "property": "phonon spectrum", "method": {"name": "harmonic phonons by finite displacements in r²SCAN+rVV10", "program": "The DFT code for the forces and phonopy 4.13 for the interpolation, with our own scripts for the force constants and sums", "known_error": "In our tests of r²SCAN on insulators without moments, the highest optical frequency at Γ, without any longitudinal shift, was typically 1.3% from the measured one (91 crystals) and the entropy at 298 K 1.2% (62), with nine in ten within about 6 and 4%, but one soft polar mode was 30% too low."}, "notes": ["The force constants are from frozen waves at 6 distinct wavevectors, on a superlattice that is at least 12 Å across.", "The LO–TO splitting is from Born charges and ε∞ found by perturbation theory with r²SCAN.", "The optical frequencies at Γ are without the shift of the longitudinal modes.", "The sums over the modes are given whether or not the crystal survives to each temperature, and leave out anharmonicity and thermal expansion.", "An instability between the calculated wavevectors could be missed, as could a weak one to a uniform strain.", "The Debye temperature is that of a Debye spectrum with the same mean frequency, and can lie far from the usual one, which rests on the sound waves.", "Wavevectors q are in the reciprocal axes of the conventional cell. After ≡ comes the shortest equivalent one.", "The remaining notes are on the crystal's structure and ground state.", "The gap in r²SCAN+rVV10 is typically 20 to 30% too narrow, by our tests."], "caution": "Some of these results are doubtful; see the notes after them.", "values": {"has_imaginary_modes": false, "highest_frequency_cm-1": 597, "optical_frequencies_at_gamma_cm-1": [52, 70, 78, 89, 109, 113, 125, 130, 132, 161, 161, 164, 177, 211, 224, 224, 226, 246, 247, 276, 333, 375, 486, 509, 551, 561, 561], "highest_longitudinal_frequency_at_gamma_cm-1": 590, "frequencies_at_zone_boundary_cm-1": {"q = (0, 0, 1/2)": [21, 22, 50, 52, 67, 75, 93, 109, 115, 124, 131, 135, 158, 160, 166, 175, 211, 223, 225, 226, 243, 248, 281, 335, 380, 481, 510, 554, 561, 561], "q = (1, 0, 0) ≡ (0, 1, 0)": [44, 59, 64, 82, 84, 91, 97, 104, 110, 133, 140, 147, 151, 159, 166, 200, 211, 214, 216, 235, 243, 247, 263, 330, 372, 493, 532, 556, 562, 597], "q = (1/2, 1/2, 0)": [49, 56, 71, 77, 82, 94, 104, 114, 119, 131, 132, 155, 159, 165, 172, 193, 200, 211, 214, 226, 236, 248, 259, 330, 377, 490, 532, 554, 572, 583], "q = (1/2, 1/2, 1/2)": [53, 54, 71, 79, 88, 96, 97, 108, 118, 127, 129, 155, 161, 163, 173, 193, 200, 212, 213, 226, 236, 247, 258, 333, 381, 490, 530, 557, 568, 586], "q = (1, 0, 1/2) ≡ (0, 1, 1/2)": [56, 58, 66, 80, 89, 92, 97, 109, 110, 132, 132, 145, 150, 157, 165, 203, 209, 212, 213, 236, 244, 246, 263, 333, 374, 489, 528, 557, 568, 591]}, "dispersion_cm-1": {"(ζ, 0, 0)": {"ζ = 0": [0, 0, 0, 52, 70, 78, 109, 113, 115, 125, 130, 147, 161, 161, 164, 177, 211, 224, 226, 236, 246, 247, 276, 333, 377, 486, 535, 551, 561, 561], "ζ = 1/2*": [44, 59, 64, 81, 86, 88, 95, 117, 125, 127, 136, 152, 158, 161, 170, 185, 208, 209, 215, 228, 237, 250, 263, 328, 377, 489, 535, 553, 569, 584], "ζ = 1": [44, 59, 64, 82, 84, 91, 97, 104, 110, 133, 140, 147, 151, 159, 166, 200, 211, 214, 216, 235, 243, 247, 263, 330, 372, 493, 532, 556, 562, 597]}, "(0, ζ, 0)": {"ζ = 0": [0, 0, 0, 52, 70, 78, 89, 109, 125, 130, 132, 150, 161, 161, 164, 188, 211, 224, 224, 232, 246, 247, 276, 333, 375, 486, 509, 551, 561, 590], "ζ = 1/2": [24, 45, 56, 78, 84, 85, 97, 109, 117, 126, 136, 145, 155, 159, 163, 197, 205, 220, 224, 229, 245, 247, 267, 331, 373, 488, 518, 553, 564, 594], "ζ = 1": [44, 59, 64, 82, 84, 91, 97, 104, 110, 133, 140, 147, 151, 159, 166, 200, 211, 214, 216, 235, 243, 247, 263, 330, 372, 493, 532, 556, 562, 597]}, "(0, 0, ζ)": {"ζ = 0": [0, 0, 0, 52, 70, 78, 89, 109, 113, 125, 130, 134, 161, 161, 164, 177, 211, 224, 224, 226, 246, 247, 284, 333, 379, 486, 510, 551, 561, 561], "ζ = 1/4*": [14, 16, 34, 52, 69, 77, 91, 109, 114, 124, 132, 134, 160, 161, 164, 176, 211, 223, 225, 225, 244, 248, 282, 334, 379, 483, 510, 552, 561, 561], "ζ = 1/2": [21, 22, 50, 52, 67, 75, 93, 109, 115, 124, 131, 135, 158, 160, 166, 175, 211, 223, 225, 226, 243, 248, 281, 335, 380, 481, 510, 554, 561, 561]}}, "density_of_states": {"bin_width_cm-1": 40, "percent_of_modes": [2, 10, 16, 16, 10, 15, 8, 0, 3, 3, 0, 0, 4, 6, 7]}, "mean_frequency_cm-1": 229, "mean_frequency_by_element_cm-1": {"Zn": 102, "P": 402, "Se": 147, "S": 246}, "debye_temperature_of_the_mean_frequency_K": 439, "widest_gap_cm-1": 98, "branch_groups": [{"branches": 22, "range_cm-1": [0, 252], "kinetic_energy_percent": {"S": 40, "Zn": 27, "Se": 25}}, {"branches": 1, "range_cm-1": [258, 284], "kinetic_energy_percent": {"S": 68, "P": 21}}, {"branches": 1, "range_cm-1": [327, 335], "kinetic_energy_percent": {"S": 65, "P": 24, "Se": 11}}, {"branches": 1, "range_cm-1": [372, 383], "kinetic_energy_percent": {"P": 48, "S": 32, "Se": 19}}, {"branches": 1, "range_cm-1": [481, 493], "kinetic_energy_percent": {"P": 85}}, {"branches": 1, "range_cm-1": [509, 535], "kinetic_energy_percent": {"P": 59, "S": 37}}, {"branches": 3, "range_cm-1": [551, 597], "kinetic_energy_percent": {"P": 66, "S": 34}}], "zero_point_energy_meV_per_atom": 42.5, "vibrational_free_energy_meV_per_atom": {"50 K": 42, "100 K": 38, "200 K": 21, "298 K": -6, "600 K": -129, "1000 K": -350}, "vibrational_entropy_J_per_K_mol_atoms": {"50 K": 3.7, "100 K": 10.6, "200 K": 22.1, "298 K": 30.4, "600 K": 46.6, "1000 K": 59.1}, "isochoric_heat_capacity_J_per_K_mol_atoms": {"50 K": 6.6, "100 K": 13.4, "200 K": 19.5, "298 K": 21.9, "600 K": 24.1, "1000 K": 24.6}, "isochoric_specific_heat_at_298_K_J_per_g_K": 0.457, "mean_on_site_force_constant_N_per_m": {"Zn": 51, "P": 352, "Se": 134, "S": 148}, "rms_displacement_along_one_axis_at_298_K_Å": null, "rms_displacement_along_one_axis_at_0_K_Å": null, "rms_displacement_by_axis_at_298_K_Å": null}, "structure": {"cell": {"a": 6.109, "b": 10.396, "c": 6.917, "beta": 106.89}, "sites": [["Zn", "4g", 0, 0.1693, 0], ["P", "4i", 0.4376, 0, 0.8336], ["Se", "4i", 0.2464, 0, 0.2564], ["S", "8j", 0.2442, 0.3345, 0.2394]], "relaxed_in": "r²SCAN+rVV10", "starting_structure": "a calculated one, made by putting other elements into a structure from the Materials Project or the Crystallography Open Database and relaxing it with the learned potential PET-OMat"}, "ground_state": {"method": "r²SCAN+rVV10", "program": "dft", "energy_above_hull_meV_per_atom": 5, "magnetic_order": "none"}, "notes_on_the_results": {"notes": ["No mode is imaginary at the wavevectors that were calculated. Between them the interpolation dips to 23i cm⁻¹ in a few modes, which is probably its own error. Calculated directly at q = (0, 1/2, 0), where it gave 23i, the lowest mode is 24 cm⁻¹.", "The zone's boundary is listed only where a wave doubles the cell. The softest mode there has 33% of its kinetic energy on Se, 30% on Zn, 25% on S and 12% on P, and moves the atoms mostly along b.", "The displacements are unsettled and may be far off, and the sums at 50 to 200 K are less sure than the rest, since they rest on the longest waves, which the interpolation makes too soft.", "The dispersion's lines are in the reciprocal axes of the conventional cell, and run from Γ up to the wave that doubles the primitive cell. A point with * is interpolated, which is least sure for the lowest branches, and can make a real mode imaginary. At ζ = 0 the longitudinal modes have their shift for that direction. Here the interpolation may well make the lowest modes too soft."]}, "run_times": {"this_property": ["r²SCAN+rVV10 single point (10 atoms, 128 k-points): 17 s on 4 vCPUs (AMD EPYC).", "r²SCAN+rVV10 single point, 86 runs: from 5 s (10 atoms, 120 k-points) to 32 s (40 atoms, 30 k-points) on 16 vCPUs (AMD EPYC), summing to 22 min.", "r²SCAN DFPT permittivity and Born charges with their ground state (10 atoms, 84 k-points, further k-points of its own for the field's response): 30 s on 16 vCPUs (AMD EPYC).", "phonopy, phonon spectrum and thermal properties from given force constants (10 atoms): 2 s on 4 vCPUs (Intel Xeon).", "phonopy, phonon density of states from given force constants (10 atoms): 2 s on 4 vCPUs (Intel Xeon).", "phonopy, phonon dispersion from given force constants (10 atoms): 1 s on 4 vCPUs (Intel Xeon).", "Together these used 6.0 vCPU-hours."]}}